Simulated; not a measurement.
{"step": "Hdmap* → dmap* + H*", "abbreviations": {"Hdmap": "1-dimethylamino-2-propanol, C5H13NO", "dmap": "1-dimethylamino-2-propoxide, C5H12NO"}, "face": "NiSi(010)", "about": "Part of a network of reactions for the thermal atomic layer deposition of NiSi on itself. The slab was cut from the crystal at rev-vdW-DF2's lattice (a = 5.156, b = 3.364, c = 5.600 Å), and is 6.7 Å thick, with its lowest 40% of atoms held and Ni and Si outermost. In rev-vdW-DF2 its surface energy is 16% above that of the lowest face that was tried, (111), at chemical potentials midway between those of the film's equilibria with its two neighbouring solids. In rev-vdW-DF2's tests of this slab with Cl, CO and an adatom, a finer k-mesh than the energies' moved an energy of adsorption by up to 0.01 eV (0.9%), a wider cell (where the site was the same) by 0.05 eV (3.9%), and more held layers by 0.03 eV (2.3%), where the percentages are of those energies' mean size. Large adsorbates in the wide cell also shift the top atoms sideways, by up to 0.5 Å, which those tests don't cover. ", "method": "Plane-wave PAW DFT in our DFT code. rev-vdW-DF2 made the structures and vibrations, from starts that learned potentials proposed, and r²SCAN+rVV10, optB88-vdW and RPBE are single points on those structures. optB88-vdW is close kin to rev-vdW-DF2, so their agreement shows little, and RPBE has no dispersion, so it binds large fragments too weakly. A star marks what is adsorbed. Each fragment is alone in its cell on a clean face, where a film that grows is crowded and rough. Energies are electronic, with no zero-point energy unless they say so. The slab is Ni40Si40, with its lowest 32 atoms held, in a cell of 1.16 nm² by 25 Å, with a dipole correction. Its k-mesh is 2×2 shifted for structures and 3×3 shifted for energies, which are extrapolated from a Gaussian smearing of 0.2 eV. Each energy had a search for lower electronic states. rev-vdW-DF2's also tested for a magnet, and the other methods have spin only where it found one. Wavenumbers are with the slab held still, so by the reduced mass the stretch of a bond to one of its atoms is too low, by up to about half where that atom is much the lighter. Reactants and products are each at their lowest found, and apart, from runs that aren't among those timed here. Free molecules and solids were relaxed in rev-vdW-DF2 too, in cells and meshes of their own, and each method has one cutoff for them and the slab. Atoms count as bonded within 1.22 times the sum of their covalent radii plus 0.1 Å, and hollows of different stacking aren't told apart.", "search": "The learned potential PET-MAD began 18 scans and 40 guesses with the bonds half made, and refined the lowest, which it also tried at 24 other places. Another learned potential climbed from 32 copies of the lowest tops. DFT tried 4 of the lowest paths, and a lower one may exist. Moves between sites and conformers are taken to be faster than the step. One calculator jumped between all these structures, which is the likely cause of any warning on its trajectory's energy.", "known_errors": ["Against 15 barriers of small molecules on Ru, Rh, Ir and NiAl, derived from measurements (three are those of functionals that match molecular beams, one of them RPBE), the mean absolute error was 0.41 eV (46% of the mean size) in rev-vdW-DF2, 0.50 (55%) in r²SCAN+rVV10, 0.35 (39%) in optB88-vdW and 0.16 (18%) in RPBE. On average rev-vdW-DF2 put the 7 from the gas 0.56 eV (77%) too low, the 5 splittings on the surface 0.29 eV (31%) too low and the 3 recombinations 0.28 eV (22%) too high. In rev-vdW-DF2, 29 differences between them of over 0.2 eV (0.87 on average) were 58% off, and 86% had the right sign. So rev-vdW-DF2 missed our pass mark (0.2 eV and 25%, with differences under 50% off and 85% right in sign). RPBE met it. Trends between faces are barely tested. No measured case had a halogen, a precursor or a large ligand, or was on Mo or a silicide.", "A random 162 steps were searched again on PET-MAD alone, about three times as hard and from another seed. In rev-vdW-DF2 its top was over 0.1 eV lower (about 14% of a typical barrier) in 24, and that much higher in 11. Only 10 of the lower ones were converged saddles that lead to the products, and those were at most 0.5 eV lower.", "As a test of the program alone, VASP made r²SCAN+rVV10 single points on the same structures for 1099 steps of smaller fragments without spin. Its barriers differed from our DFT code's by a mean 0.004 eV (0.6% of their mean size), and by at most 0.03."], "outcome": "The top is a saddle that was converged on DFT's forces, with a negative curvature along its mode. DFT relaxations from its two sides gave the structures before and after it. Those could stop at 0.05 eV/Å, so either may be a shelf and no true minimum.", "top_above_the_reactants_eV": {"rev-vdW-DF2": 0.07, "r²SCAN+rVV10": 0.01, "optB88-vdW": 0.09, "RPBE": 0.28, "range": "0.27 eV, 240% of their mean size (0.08 eV without RPBE)"}, "top_above_the_free_molecule_eV": {"rev-vdW-DF2": -1.28, "r²SCAN+rVV10": -1.65, "optB88-vdW": -1.32, "RPBE": 0.38, "range": "2.03 eV, 175% of their mean size (0.37 eV without RPBE)", "signs": "differ, but only by RPBE's"}, "reaction_energy_eV": {"rev-vdW-DF2": -1.28, "r²SCAN+rVV10": -1.5, "optB88-vdW": -1.33, "RPBE": -1.05, "range": "0.45 eV, 35% of their mean size (0.22 eV without RPBE)", "signs": "agree"}, "rates": {"about": "By transition-state theory, at kT/h over the highest in free energy of the top and the two sides, with no tunnelling, diffusion or count of equivalent paths. Where two fragments meet, a constant is per site, and is to be multiplied by both coverages. The adsorbate's atoms vibrate harmonically on a rigid slab, with imaginary modes and those under 50 cm⁻¹ raised to that, which understates the entropy of what is loosely bound.", "°C": [200, 300, 400], "forward": {"rev-vdW-DF2_zero_point_change_to_the_top_eV": -0.15, "rev-vdW-DF2_prefactor_over_the_top_at_300_°C_per_s": "4.0e+12", "log10_rate_constant_per_s": {"rev-vdW-DF2": [13.0, 13.1, 13.1], "r²SCAN+rVV10": [13.0, 13.1, 13.1], "optB88-vdW": [13.0, 13.1, 13.1], "RPBE": [11.2, 11.5, 11.7], "range": [1.8, 1.6, 1.4], "range_without_RPBE": [0.0, 0.0, 0.0]}}, "backward": {"rev-vdW-DF2_zero_point_change_to_the_top_eV": -0.09, "rev-vdW-DF2_prefactor_over_the_top_at_300_°C_per_s": "9.5e+12", "log10_rate_constant_per_s": {"rev-vdW-DF2": [-0.9, 1.7, 3.5], "r²SCAN+rVV10": [-3.3, -0.3, 1.8], "optB88-vdW": [-1.5, 1.2, 3.1], "RPBE": [-0.3, 2.1, 3.7], "range": [3.0, 2.4, 1.9], "range_without_RPBE": [2.4, 2.0, 1.7]}}, "from_the_gas": {"about": "Of an ideal gas that is trapped at every collision, and then either leaves or takes this step, on 15 sites a nm².", "collisions_per_site_and_s_at_10_Pa": [8000.0, 7200.0, 6700.0], "log10_chance_per_collision": {"rev-vdW-DF2": [0.0, 0.0, 0.0], "r²SCAN+rVV10": [0.0, 0.0, 0.0], "optB88-vdW": [0.0, 0.0, 0.0], "RPBE": [-9.1, -8.5, -8.0], "range": [9.1, 8.5, 8.0], "range_without_RPBE": [0.0, 0.0, 0.0]}}}, "in_rev-vdW-DF2": {"apart": {"Hdmap*": "O to 1 Si; N to 1 Ni", "dmap*": "O to 1 Si; N to 1 Si", "H*": "H to 1 Si"}, "along_the_path": {"before": {"eV_against_the_top_on_the_structures_mesh": -0.06, "parting_O7–H8_Å": 1.03, "bonded": "O to 1 Si; N to 1 Si"}, "top": {"eV_against_the_top_on_the_structures_mesh": 0.0, "parting_O7–H8_Å": 1.2, "bonded": "O to 1 Si; H to 1 Si; N to 1 Si"}, "after": {"eV_against_the_top_on_the_structures_mesh": -1.32, "parting_O7–H8_Å": 2.79, "bonded": "O to 1 Si; H to 1 Si; N to 1 Si"}}, "at_the_top": {"bonds_to_the_slab_Å": {"O7–Si(s)": [1.8], "H8–Si(s)": [1.89], "N12–Si(s)": [2.24]}, "own_bonds_Å": {"C1–C5": 1.52, "C5–O7": 1.46, "O7–H8": 1.2, "C5–C9": 1.52, "C9–N12": 1.49, "N12–C13": 1.49, "N12–C17": 1.48}, "bader_charge_e": -0.41, "bader_charges_e": {"C1": 0.01, "C5": 0.45, "O7": -1.25, "C9": 0.28, "N12": -1.02, "C13": 0.27, "C17": 0.28}, "work_function_eV": {"clean": 5.01, "with_it": 3.39}, "largest_move_of_a_slab_atom_Å": 0.15, "wavenumbers_cm-1": "1074i 72 79 87 136 152 196 225 234 246 294 308 334 374 389 435 462 489 519 555 796 824 893 907 978 998 1033 1068 1075 1116 1146 1159 1203 1215 1272 1299 1340 1356 1366 1381 1399 1411 1419 1421 1430 1437 1441 1447 2870 2896 2910 2915 2938 2956 2971 3001 3005 3009 3027 3035", "structure_Å": "C1 0.00 0.00 3.25; H2 -0.01 -1.10 3.20; H3 -0.16 0.31 4.30; H4 -0.83 0.38 2.63; C5 1.34 0.53 2.76; H6 2.15 0.16 3.40; O7 1.66 0.03 1.43; H8 2.32 -0.97 1.27; C9 1.35 2.06 2.73; H10 1.15 2.40 3.76; H11 0.52 2.43 2.09; N12 2.61 2.71 2.26; C13 2.58 4.12 2.73; H14 1.65 4.61 2.40; H15 3.44 4.66 2.29; H16 2.65 4.14 3.83; C17 3.81 2.06 2.83; H18 4.69 2.66 2.56; H19 3.72 2.02 3.93; H20 3.94 1.06 2.41; Si(s) 0.77 0.34 -0.09; Si(s) 2.93 -2.29 0.07; Si(s) 2.98 2.88 0.06"}}, "notes": ["No barrier was sought between the gas and its adsorbed state."], "run_times": ["a search for a fragment's poses with the learned potential PET-MAD (100 atoms): 692 s on 16 vCPUs (AMD EPYC).", "a search for a step's saddles with the learned potential PET-MAD (100 atoms): 658 s on 16 vCPUs (Intel Xeon).", "rev-vdW-DF2 search for a saddle and its ends in our DFT code, with the learned potential PET-MAD choosing the steps, 2 runs (100 atoms): 615 to 1,567 s each on 16 vCPUs (AMD EPYC).", "rev-vdW-DF2 relaxation of a slab in our DFT code (80 atoms): 40 s on 16 vCPUs (Intel Xeon).", "rev-vdW-DF2 single point on a slab in our DFT code, with a search for lower electronic states, 3 runs (80 to 100 atoms): 38 to 545 s each on 16 vCPUs (AMD EPYC, Intel Xeon).", "r²SCAN+rVV10 single point on a slab in our DFT code, with a search for lower electronic states, 2 runs (80 to 100 atoms): 174 to 477 s each on 16 vCPUs (AMD EPYC, Intel Xeon).", "optB88-vdW single point on a slab in our DFT code, with a search for lower electronic states, 2 runs (80 to 100 atoms): 35 to 66 s each on 16 vCPUs (AMD EPYC).", "RPBE single point on a slab in our DFT code, with a search for lower electronic states, 2 runs (80 to 100 atoms): 28 to 101 s each on 16 vCPUs (AMD EPYC, Intel Xeon).", "searches for saddles and their ends with a learned potential, and not DFT (100 atoms): 25 s on one shared H100.", "rev-vdW-DF2 force constants of an adsorbate by finite differences in our DFT code, 4 runs (100 atoms): 640 to 1,659 s each on 16 vCPUs (Intel Xeon)."]}